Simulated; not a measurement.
{"formula": "NaRhGeO4", "space_group": "Imma", "property": "refractive index and optical absorption", "method": {"name": "r²SCAN by independent particles, moved to HSE06's gap, without excitons, local fields, phonons or spin–orbit coupling", "program": "dft", "known_error": "In our tests on 54 crystals with direct gaps over 1.2 eV, it missed the refractive index measured below the gap by 3% on average, while Abbe numbers were about a quarter too high, and absorption near the edge was often only half the measured."}, "notes": ["If this gap lies between the filled and the empty d levels of Rh, excitations within that shell can absorb light far below it.", "The onsets share the error of HSE06's gap. In our tests on 13 compounds of Ru, Rh or Os without moments, to which it gave under 2.3 eV, HSE06's gap was always wider than the measured one, by 0.35 eV on average.", "Coordinates of k are in the reciprocal axes of the conventional cell.", "The remaining notes are on the crystal's structure and ground state.", "In our tests on compounds of Rh, Ir, Pd, Pt or Au with oxygen or a halogen, the gap in r²SCAN was typically 30 to 50% narrower than HSE06's, which may itself be too wide."], "structure": {"cell": {"a": 5.838, "b": 6.327, "c": 8.532}, "sites": [["Na", "4e", 0, 0.25, 0.6368], ["Rh", "4a", 0, 0, 0], ["Ge", "4c", 0.25, 0.25, 0.25], ["O", "8h", 0, 0.0482, 0.2401], ["O", "8i", 0.222, 0.25, 0.03]], "relaxed_in": "r²SCAN", "starting_structure": "a calculated one from the Alexandria database"}, "values": {"refractive_index_at_long_wavelengths": 2.08, "electronic_permittivity": 4.31, "refractive_index_at_589_nm": 2.14, "refractive_index_at_589_nm_by_polarisation": {"along a": 2.04, "along b": 2.26, "along c": 2.11}, "birefringence_at_long_wavelengths": 0.188, "birefringence_at_589_nm": 0.229, "abbe_number": 23, "onset_of_direct_absorption_at_1_per_μm_eV": 3.8, "onset_above_band_gap_eV": 0.37, "onset_of_direct_absorption_at_10_per_μm_eV": 3.92, "direct_absorption_at_589_nm_per_μm": 0, "efficiency_of_an_ideal_solar_cell_0.5_μm_thick_by_direct_absorption_percent": 0.3}, "ground_state": {"method": "r²SCAN", "program": "dft", "energy_above_hull_meV_per_atom": 0, "magnetic_order": "none"}, "notes_on_the_results": {"notes": ["Every transition is moved up by 1.56 eV, which makes the least direct gap 3.71 eV, as in HSE06. The band gap in HSE06 is 3.44 eV, and without phonons nothing is absorbed between the two.", "The transition across r²SCAN's least direct gap, at the zone-boundary point k = (0, 0, 1), is forbidden or nearly so: its Kane energy 2|p|²/m is under 0.01 eV. The first transition at that point whose mean Kane energy is 1 eV or more lies 1.86 eV higher.", "The polarisations' onsets lie close together: their spread, from where one reaches 1 per μm to where all do, is 0.07 eV.", "Up to 11 eV, the mean ε₂, smoothed by 0.1 eV, has peaks of 1.8 at 4.1 eV, 2.0 at 4.7 eV, 7.8 at 6.7 eV and 6.2 at 7.8 eV."]}, "run_times": {"this_property": ["HSE06 single point with band energies (14 atoms, 4×4×4 k-mesh, bands at 3 k-points): 28 s on 16 vCPUs (Intel Xeon).", "r²SCAN single point with independent-particle optics (14 atoms, 5×5×5 k-mesh, 112 bands, k·p interpolation between the k-points): 62 s on 4 vCPUs (Intel Xeon).", "r²SCAN single point with independent-particle optics (14 atoms, 5×5×5 k-mesh, 1 k-point for the optics, 30 empty bands): 18 s on 4 vCPUs (Intel Xeon).", "Together these used 13 vCPU-minutes."]}}